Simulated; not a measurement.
{"formula": "CaB2S4", "space_group": "Cc", "property": "spin–orbit splittings at the band edges", "method": {"name": "r²SCAN with spin–orbit coupling", "program": "dft", "known_error": "In our tests on 11 semiconductors with no atom heavier than tellurium, r²SCAN's split-off energies were typically 5% under the measured ones (in Carrier and Wei, arXiv:cond-mat/0403409), while its gaps are usually too narrow, and its spin splittings have had only one test against measurement (Sakano et al., arXiv:1205.3005)."}, "notes": ["The bands, and so the gap, were made self-consistent with spin–orbit coupling, with no atom moved.", "Coordinates of k are in the reciprocal axes of the conventional cell.", "The remaining notes are on the crystal's structure and ground state.", "The gap in r²SCAN is typically 20 to 30% too narrow, by our tests."], "structure": {"cell": {"a": 6.468, "b": 14.626, "c": 6.046, "beta": 111.16}, "sites": [["Ca", "4a", 0, 0.1563, 0], ["B", "4a", 0.0772, 0.4814, 0.8699], ["B", "4a", 0.3003, 0.1408, 0.5397], ["S", "4a", 0.0972, 0.229, 0.4672], ["S", "4a", 0.2668, 0.495, 0.6932], ["S", "4a", 0.3167, 0.0603, 0.7705], ["S", "4a", 0.4604, 0.1408, 0.3475]], "relaxed_in": "r²SCAN", "starting_structure": "a calculated one from the Open Quantum Materials Database"}, "values": {"r²SCAN_gap_without_the_coupling_eV": 2.9, "r²SCAN_gap_with_the_coupling_eV": 2.9, "valence_top_at": "zone-boundary point k = (0, 1, 0)", "conduction_bottom_at": "near k = (0.44, 0.02, −0.48)", "valence_spin_splitting_meV": 0, "valence_spin_splitting_coefficient_α_eV_Å": "under 0.05", "conduction_spin_splitting_meV": 2}, "ground_state": {"method": "r²SCAN", "program": "dft", "energy_above_hull_meV_per_atom": 50, "magnetic_order": "none"}, "notes_on_the_results": {"notes": ["Without the coupling, neither edge is a threefold level that lies clear of the other bands, so no split-off energy is given.", "Spins at the valence edge: the band's two branches lie within 1 meV of each other. Near the zone-boundary point k = (0, 1, 0) they have no splitting that is linear in k, or one with a coefficient under 0.05 eV Å. The fit gives about 0.029, which is too small to be resolved here.", "Spins at the conduction edge: the band's two branches lie 1.8 meV apart. The edge is a valley away from the k-points at which time reversal makes them meet, so it has no linear coefficient.", "The remaining notes are on the crystal's structure and ground state.", "Another structure of this formula, one built by analogy with a form of CaGa₂S₄, in space group Cccm, lies 50 meV per atom below the crystal."]}, "run_times": {"this_property": ["r²SCAN+SOC single point with band energies (14 atoms, 40 k-points, with a search for the band edges over many further k-points): 35 s on 16 vCPUs (AMD EPYC)."]}}